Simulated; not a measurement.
{"material": "amorphous SiO₂/largely crystalline HfO₂ with an oxide layer of 75% Gd and 25% B", "family": "dipole layers between amorphous silica and largely crystalline hafnia", "design": {"dopant": "B", "codopant": "Gd", "share": 75}, "added_cations_1e14_per_cm2": {"B": 1.81, "Gd": 5.44}, "method": "Learned potentials made this structure. NEP89 quenched the two films, and PET-MAD relaxed them, and then, with every mass set to 25 u, melted the middle of the stack at 5000 K, held it at 3200 K for 4.5 ps, cooled it to 1400 K in 9 ps and then to 100 K, and relaxed it. r²SCAN in VASP at 420 eV (PAW, Γ point, dipole correction) then relaxed it for up to 12 steps, towards 0.12 eV/Å. Atoms tagged 0 stayed where the potentials put them, and those tagged 2 moved as one body. A threshold shift is the vacuum step of a blank, which is the same stack with a layer of HfO₂, less this stack's. The learned potential is poor for open 4f shells, so it melted Y in place of Gd, and only the DFT relaxation tells the two apart. There Gd is trivalent, with its 4f electrons held in the core, so their levels are left out of the gap. Our DFT code has no PAW file of Eu, Gd or Yb with 4f in the core, so VASP calculated these cells. The undoped ones are our DFT code's.", "check_against_measurements": "This method missed its check: for six elements, differences between mean shifts were 0.32 V off, where 0.25 was allowed and predicting no change gives 0.44. That supports a large change's direction, and not its size. The other quantities are unchecked. No measured shift was compared for B. Measured with Gd alone, in other stacks: about −0.35 V from a cap of unknown dose, though +0.11 V without the gate's silicon overlayer (Caraveo-Frescas et al., Applied Physics Letters, 2012).", "limits": "There is no silicon channel, gate metal or fixed charge, and the layer was put at the interface by hand. The potentials have no explicit long-range electrostatics. PET-MAD's energies favour large dipoles more than r²SCAN's do, so it probably exaggerates differences between layers. The slab's free faces can set its gap. The melt's height is fixed by an assumed volume for each oxide, which the added thickness mostly repeats.", "note": "This is one small glass. Its step scatters from glass to glass by 0.6 to 1.2 V, depending on the layer, so only the mean of many is a prediction. A state's shares are of its weight inside VASP's PAW spheres, and another division would give other shares.", "zero_of_the_shifts": "The blank only adds HfO₂ to HfO₂, which should shift nothing, yet its vacuum step lies 0.26 ± 0.05 V from that of the stack with no layer, for an unknown cause. So the zero of these shifts is unsure by about that much, and those from the blank were mostly more negative than the measured ones.", "threshold_shift_of_all_cells_V": {"mean": -0.361, "standard_error": 0.087, "cells": 128, "mean_from_the_stack_with_no_layer": -0.096}, "r2SCAN": {"vacuum_step_hafnia_less_silica_eV": -0.036, "slab_gap_eV": 4.258, "highest_filled_state_shares": {"Si": 0.0, "O": 0.93, "Hf": 0.05, "Gd": 0.02, "B": 0.0}, "lowest_empty_state_shares": {"Si": 0.33, "O": 0.57, "Hf": 0.0, "Gd": 0.1, "B": 0.0}, "threshold_shift_V": -1.383, "largest_force_left_eV_per_angstrom": 0.093, "dopants": {"B": {"effective_coordination_number": 2.96, "oxygen_bond_angstrom": 1.369, "share_of_its_oxygens_on_Si": 0.33, "share_of_its_oxygens_on_Hf": 0.33}, "Gd": {"effective_coordination_number": 5.31, "oxygen_bond_angstrom": 2.272, "share_of_its_oxygens_on_Si": 0.36, "share_of_its_oxygens_on_Hf": 0.6}}, "Si_O_Si_bridges": 44, "oxygens_on_one_Si": 8, "O_O_bonds": 0}, "structure_from_the_learned_potentials": {"cell_angstrom": [10.5, 10.5, 29.0], "elements": "Si O O Si Si Si Si O O Si Si O Si O O O O O O Si O O Si O O O O Si O Si O Si O O O O O O Si O O O Si O Si O Si Si O Si O Si Si O O Si O O O O O O O Si O Si O O O O O O O O O Hf Hf Hf O O O Hf O Hf O Hf O Hf Hf Hf O O O Hf O O Hf Hf O O Hf Hf O O O Hf O O Hf O O Hf O O O O O Hf Hf O O Hf O O Hf O O Hf Hf O O O O O O O O O O O Hf O O O O Gd O Gd Gd O B O Gd O Gd O O O B O O O Gd O", "tags": "00011000001101010111011001100101111101110100111110001101111001001010101012121222221222212211211211212121112211121121212211221222211121121121112211111111111111111111", "positions_angstrom": [[0.76, 0.581, 5.862], [4.452, 4.374, 8.028], [8.65, 3.185, 6.751], [4.533, 4.136, 11.985], [9.714, 4.511, 10.589], [4.683, 7.5, 6.562], [5.706, 1.906, 5.955], [0.191, 9.733, 6.569], [2.17, 0.05, 5.21], [8.631, 1.666, 6.162], [5.906, 8.386, 9.882], [4.514, 7.644, 10.324], [9.533, 9.768, 7.711], [7.521, 3.682, 13.899], [4.379, 6.017, 5.949], [10.334, 3.165, 11.261], [1.183, 1.844, 6.787], [0.982, 10.402, 11.52], [8.352, 4.792, 11.445], [7.289, 10.091, 11.921], [5.341, 3.475, 5.69], [5.604, 9.812, 9.102], [7.454, 4.942, 12.84], [3.704, 10.429, 7.465], [3.813, 7.754, 7.917], [3.637, 0.203, 12.004], [0.261, 5.749, 10.718], [9.352, 4.511, 7.355], [2.787, 3.875, 6.051], [2.752, 6.099, 13.422], [4.206, 8.718, 5.571], [0.376, 2.743, 12.757], [10.189, 9.922, 9.197], [7.738, 6.366, 13.568], [10.017, 1.712, 13.63], [6.264, 0.791, 11.488], [7.197, 1.58, 5.412], [6.59, 8.709, 11.358], [3.276, 4.306, 9.122], [5.877, 4.983, 12.248], [8.646, 0.603, 7.404], [4.035, 3.962, 10.471], [1.56, 3.396, 6.999], [2.054, 3.38, 8.544], [3.236, 7.318, 9.36], [3.28, 4.715, 12.788], [0.92, 7.166, 11.078], [2.106, 0.492, 12.565], [1.874, 7.952, 9.97], [7.62, 7.162, 7.71], [9.89, 1.242, 5.169], [4.726, 0.668, 8.495], [4.698, 1.237, 11.375], [1.869, 2.099, 12.512], [8.622, 8.436, 7.707], [10.185, 9.755, 10.811], [6.921, 7.278, 9.205], [4.253, 1.434, 9.822], [1.929, 3.488, 18.124], [9.582, 4.357, 8.951], [0.354, 4.46, 6.72], [10.184, 8.193, 11.267], [4.675, 0.869, 5.235], [4.265, 4.461, 6.404], [8.76, 10.353, 11.346], [3.661, 10.243, 5.84], [2.731, 5.797, 9.302], [8.454, 5.859, 7.126], [1.852, 6.96, 12.386], [5.608, 1.663, 7.572], [4.839, 2.563, 12.334], [6.298, 7.531, 6.823], [9.91, 3.727, 18.111], [6.516, 1.623, 23.829], [4.433, 0.263, 17.777], [5.078, 1.622, 22.303], [3.471, 0.028, 15.848], [10.333, 5.117, 22.299], [6.19, 10.37, 22.016], [8.96, 5.116, 23.767], [3.664, 6.877, 21.824], [10.328, 1.621, 22.3], [6.874, 1.831, 16.226], [5.075, 8.623, 22.309], [3.662, 10.375, 21.821], [7.663, 10.37, 23.401], [8.922, 3.361, 21.816], [3.479, 7.01, 19.695], [7.666, 6.869, 23.401], [7.666, 3.366, 23.399], [2.309, 8.827, 16.476], [4.016, 6.897, 13.972], [3.704, 8.627, 23.781], [0.922, 5.167, 18.573], [4.714, 3.364, 18.17], [8.916, 6.871, 21.816], [3.648, 10.363, 19.671], [8.923, 10.221, 19.66], [1.264, 8.622, 23.828], [10.098, 5.143, 20.191], [2.413, 6.871, 23.406], [8.72, 3.573, 19.715], [6.199, 3.37, 22.008], [9.884, 1.776, 20.009], [10.168, 8.507, 20.237], [3.36, 3.269, 19.674], [0.949, 3.369, 22.008], [6.521, 5.117, 23.829], [0.674, 1.802, 18.109], [2.355, 8.791, 19.302], [7.387, 0.8, 19.092], [2.415, 3.369, 23.402], [4.43, 1.396, 14.877], [2.33, 5.174, 19.995], [0.942, 6.871, 22.015], [4.708, 8.654, 20.252], [0.94, 10.372, 22.015], [8.802, 7.024, 19.702], [2.411, 10.372, 23.405], [8.956, 8.621, 23.771], [7.257, 3.324, 18.347], [5.986, 1.654, 18.05], [3.706, 1.622, 23.777], [3.671, 3.368, 21.82], [5.9, 5.025, 18.45], [6.191, 6.872, 22.017], [1.269, 5.119, 23.828], [10.327, 8.622, 22.301], [5.082, 5.119, 22.304], [10.024, 6.823, 18.009], [2.013, 10.392, 14.051], [7.834, 8.588, 19.151], [8.912, 10.372, 21.814], [4.84, 5.05, 20.178], [4.838, 1.622, 20.13], [6.516, 8.62, 23.831], [9.791, 1.736, 16.58], [4.701, 9.01, 15.326], [1.263, 1.625, 23.83], [10.474, 10.276, 18.337], [0.881, 8.503, 17.801], [1.777, 0.974, 16.622], [3.71, 5.12, 23.773], [8.956, 1.616, 23.774], [4.81, 6.798, 18.249], [5.937, 8.004, 13.823], [10.137, 8.73, 16.023], [3.765, 7.177, 16.275], [9.018, 6.955, 15.761], [5.39, 5.401, 16.255], [6.551, 6.074, 16.179], [2.13, 6.656, 17.893], [0.138, 0.288, 15.258], [6.76, 7.348, 15.732], [8.512, 3.394, 16.236], [1.817, 5.779, 14.752], [7.135, 10.005, 13.523], [7.639, 5.503, 16.846], [0.678, 4.95, 14.636], [7.548, 5.402, 19.682], [0.593, 4.172, 13.528], [10.178, 5.051, 15.54], [6.327, 1.684, 14.178], [2.278, 1.434, 19.574]]}, "structure_after_r2SCAN": {"cell_angstrom": [10.5, 10.5, 29.0], "elements": "Si O O Si Si Si Si O O Si Si O Si O O O O O O Si O O Si O O O O Si O Si O Si O O O O O O Si O O O Si O Si O Si Si O Si O Si Si O O Si O O O O O O O Si O Si O O O O O O O O O Hf Hf Hf O O O Hf O Hf O Hf O Hf Hf Hf O O O Hf O O Hf Hf O O Hf Hf O O O Hf O O Hf O O Hf O O O O O Hf Hf O O Hf O O Hf O O Hf Hf O O O O O O O O O O O Hf O O O O Gd O Gd Gd O B O Gd O Gd O O O B O O O Gd O", "tags": "00011000001101010111011001100101111101110100111110001101111001001010101012121222221222212211211211212121112211121121212211221222211121121121112211111111111111111111", "positions_angstrom": [[0.76, 0.581, 5.862], [4.452, 4.374, 8.028], [8.65, 3.185, 6.751], [4.519, 4.248, 11.966], [9.685, 4.665, 10.552], [4.683, 7.5, 6.562], [5.706, 1.906, 5.955], [0.191, 9.733, 6.569], [2.17, 0.05, 5.21], [8.631, 1.666, 6.162], [5.919, 8.425, 9.877], [4.521, 7.684, 10.323], [9.533, 9.768, 7.711], [7.435, 3.897, 13.837], [4.379, 6.017, 5.949], [10.431, 3.41, 11.23], [1.183, 1.844, 6.787], [1.041, 10.627, 11.404], [8.33, 4.921, 11.411], [7.308, 10.274, 11.819], [5.341, 3.475, 5.69], [5.6, 9.828, 9.069], [7.388, 5.138, 12.764], [3.704, 10.429, 7.465], [3.813, 7.754, 7.917], [3.674, 0.345, 11.989], [0.105, 6.002, 10.525], [9.352, 4.511, 7.355], [2.787, 3.875, 6.051], [2.726, 6.198, 13.375], [4.206, 8.718, 5.571], [0.431, 2.931, 12.708], [10.212, 9.947, 9.17], [7.648, 6.569, 13.474], [10.026, 1.85, 13.446], [6.279, 0.917, 11.282], [7.197, 1.58, 5.412], [6.63, 8.848, 11.304], [3.246, 4.348, 9.106], [5.84, 5.147, 12.119], [8.646, 0.603, 7.404], [3.93, 4.047, 10.493], [1.56, 3.396, 6.999], [2.054, 3.38, 8.544], [3.232, 7.356, 9.361], [3.329, 4.792, 12.881], [0.881, 7.307, 11.015], [2.128, 0.691, 12.505], [1.885, 8.051, 9.93], [7.62, 7.162, 7.71], [9.89, 1.242, 5.169], [4.726, 0.668, 8.495], [4.716, 1.365, 11.302], [1.933, 2.303, 12.441], [8.622, 8.436, 7.707], [10.227, 9.93, 10.793], [6.919, 7.301, 9.204], [4.207, 1.498, 9.76], [1.741, 3.956, 17.976], [9.582, 4.357, 8.951], [0.354, 4.46, 6.72], [10.247, 8.406, 11.36], [4.675, 0.869, 5.235], [4.265, 4.461, 6.404], [8.784, 10.526, 11.265], [3.661, 10.243, 5.84], [2.694, 5.846, 9.253], [8.454, 5.859, 7.126], [1.789, 6.916, 12.279], [5.608, 1.663, 7.572], [4.903, 2.685, 12.249], [6.298, 7.531, 6.823], [9.719, 4.14, 17.986], [6.288, 2.087, 23.633], [4.28, 0.668, 17.661], [4.85, 2.086, 22.108], [3.339, 0.413, 15.782], [10.105, 5.581, 22.103], [5.962, 10.835, 21.821], [8.732, 5.58, 23.572], [3.436, 7.341, 21.628], [10.1, 2.085, 22.105], [6.71, 2.146, 16.203], [4.847, 9.087, 22.113], [3.434, 10.839, 21.625], [7.435, 10.834, 23.206], [8.694, 3.826, 21.62], [3.266, 7.459, 19.534], [7.438, 7.334, 23.206], [7.438, 3.831, 23.204], [2.076, 9.316, 16.431], [3.904, 7.161, 13.83], [3.476, 9.091, 23.585], [0.702, 5.598, 18.447], [4.517, 3.808, 18.008], [8.688, 7.336, 21.621], [3.424, 10.793, 19.517], [8.749, 10.686, 19.484], [1.036, 9.086, 23.633], [9.861, 5.593, 20.024], [2.185, 7.336, 23.21], [8.514, 4.007, 19.556], [5.971, 3.834, 21.812], [9.715, 2.223, 19.845], [9.972, 8.956, 20.023], [3.158, 3.734, 19.501], [0.721, 3.833, 21.812], [6.293, 5.582, 23.633], [0.523, 2.262, 17.952], [2.142, 9.239, 19.193], [7.214, 1.306, 19.049], [2.187, 3.833, 23.207], [4.302, 1.725, 14.753], [2.112, 5.615, 19.85], [0.714, 7.335, 21.82], [4.498, 9.101, 20.065], [0.712, 10.837, 21.819], [8.565, 7.469, 19.524], [2.183, 10.837, 23.209], [8.728, 9.086, 23.576], [7.035, 3.764, 18.218], [5.778, 2.086, 18.002], [3.478, 2.086, 23.582], [3.443, 3.832, 21.624], [5.699, 5.462, 18.291], [5.963, 7.336, 21.822], [1.041, 5.583, 23.633], [10.099, 9.086, 22.105], [4.854, 5.583, 22.109], [9.812, 7.218, 17.882], [1.968, 10.608, 13.983], [7.664, 9.066, 18.954], [8.684, 10.836, 21.619], [4.623, 5.499, 19.997], [4.632, 2.077, 19.957], [6.288, 9.085, 23.636], [9.679, 2.165, 16.405], [4.505, 9.347, 15.197], [1.036, 2.089, 23.634], [10.301, 10.743, 18.138], [0.638, 8.91, 17.754], [1.696, 1.473, 16.49], [3.482, 5.584, 23.578], [8.728, 2.08, 23.578], [4.574, 7.214, 18.08], [5.778, 8.316, 13.712], [9.974, 9.071, 15.95], [3.476, 7.557, 16.127], [8.919, 7.29, 15.566], [5.251, 5.867, 16.106], [6.421, 6.53, 16.067], [1.891, 7.11, 17.795], [0.072, 0.579, 15.215], [6.69, 7.787, 15.594], [8.306, 3.769, 16.14], [1.795, 5.981, 14.73], [7.117, 10.245, 13.416], [7.482, 5.938, 16.752], [0.636, 5.163, 14.62], [7.334, 5.852, 19.508], [0.613, 4.31, 13.564], [10.098, 5.36, 15.453], [6.266, 1.862, 14.153], [2.098, 1.89, 19.394]]}, "run_times": ["melt and quench of 2 cells with the learned potential PET-MAD, 64 runs (164 atoms): 2,567 to 9,556 s each on 4 vCPUs (AMD EPYC, Intel Xeon).", "r²SCAN relaxation in VASP, 128 runs (164 atoms): 756 to 5,720 s each on 16 vCPUs (AMD EPYC, Intel Xeon).", "HSE06 single point in VASP, 4 runs (164 atoms): 1,456 to 2,248 s each on 16 vCPUs (AMD EPYC, Intel Xeon)."]}